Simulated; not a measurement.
{"formula": "Ba2As6O11", "space_group": "P1", "property": "surface energy and band edges", "of": {"face": "(0 1 2)", "terminations": ["As, with As at 0.36 Å, O at 0.73 Å, O (out of AsO) at 0.96 Å and 2 O at 1.10 Å beneath it as cut", "As (out of AsO), with As at 0.37 Å, O at 0.71 Å and 2 O at 1.11 Å beneath it as cut"]}, "method": {"name": "r²SCAN on a slab", "program": "dft"}, "notes": ["The cut isn't flat, but goes round some atoms.", "The cut breaks 4.0 Ba–O (2.72 to 2.86 Å) and 1.3 As–O (1.83 Å) bonds per nm², for the two new faces together.", "The slab's two sides differ, so its energy and stress are their means, and any pair of numbers is in the order of the terminations.", "The slab is bare and stoichiometric. A learned potential (PET-OMat) chose its cut.", "The remaining notes are on the crystal's structure and ground state.", "The gap in r²SCAN is typically 20 to 30% too narrow, by our tests."], "caution": "Some of these results are doubtful; see the notes after them.", "structure": {"cell": {"a": 5.278, "b": 7.129, "c": 9.105, "alpha": 71.04, "beta": 86.42, "gamma": 82.83}, "sites": [["Ba", "1a", 0, 0, 0], ["Ba", "1a", 0.4692, 0.6168, 0.8624], ["As", "1a", 0.0404, 0.897, 0.5439], ["As", "1a", 0.4887, 0.7026, 0.3467], ["As", "1a", 0.499, 0.1804, 0.2658], ["As", "1a", 0.507, 0.166, 0.7059], ["As", "1a", 0.969, 0.4379, 0.1805], ["As", "1a", 0.9818, 0.4286, 0.6164], ["O", "1a", 0.1142, 0.9579, 0.7], ["O", "1a", 0.2365, 0.71, 0.2395], ["O", "1a", 0.2379, 0.2655, 0.1332], ["O", "1a", 0.2361, 0.3325, 0.7545], ["O", "1a", 0.3532, 0.7672, 0.5164], ["O", "1a", 0.5249, 0.9853, 0.881], ["O", "1a", 0.597, 0.9484, 0.2354], ["O", "1a", 0.7231, 0.3052, 0.1222], ["O", "1a", 0.7378, 0.3207, 0.753], ["O", "1a", 0.9052, 0.6612, 0.6535], ["O", "1a", 0.964, 0.62, 0.0066]], "relaxed_in": "r²SCAN", "starting_structure": "a calculated one from the Alexandria database", "slab": {"atoms": 95, "thickness_A": 21.5, "surface_cell": {"a": 5.28, "b": 14.21, "gamma": 85.1}}}, "values": {"mean_surface_energy_J_per_m2": null, "ionisation_energy_eV": null, "electron_affinity_eV": null}, "ground_state": {"method": "r²SCAN", "program": "dft", "energy_above_hull_meV_per_atom": 0, "magnetic_order": "none"}, "notes_on_the_results": {"notes": ["As cut, the slab has an electric field inside, from a polar cut or from charge that passes between its sides, and it wasn't relaxed. Another termination of this face needn't have one. Such a field tilts a slab's levels, and makes its energy depend on its thickness. So its figures are unreliable, and none is given as a value."], "on_the_method": {"known_error": "None applies, since it gives no value."}}, "run_times": {"this_property": ["The learned potential PET-OMat, first guess at the structure, which DFT may not use (19 atoms): 15 s on 4 vCPUs (AMD EPYC).", "The learned potential PET-OMat, screening and relaxations of candidate slabs, 5 runs (at most 128 atoms): from 2.8 min (1 face) to 17 min (15 faces) on 16 vCPUs, summing to 36 min.", "r²SCAN single point, 15 runs: from 14 s (38 atoms, 18 k-points) to 12 min (114 atoms, 48 k-points, cell with vacuum) on 16 vCPUs, summing to 41 min.", "r²SCAN single point, 4 runs (19 atoms): from 24 s to 40 s (both of those: 48 k-points) on 4 vCPUs, summing to 1.9 min.", "r²SCAN relaxation in a fixed cell, 3 runs (6 k-points, cell with vacuum): from 43 s (57 atoms, 9 steps) to 5.1 min (114 atoms, 13 steps) on 16 vCPUs (AMD EPYC), summing to 7.4 min.", "r²SCAN single point with band energies (114 atoms, 6 k-points, bands at 17 k-points, cell with vacuum): 3.8 min on 16 vCPUs (AMD EPYC).", "r²SCAN single point with band energies, 2 runs (19 atoms, bands at 1 k-point): 18 s (18 k-points) and 20 s (24 k-points) on 4 vCPUs (AMD EPYC).", "HSE06 single point with band energies (19 atoms, 18 k-points, bands at 3 k-points): 28 s on 16 vCPUs (AMD EPYC).", "Together these used 24 vCPU-hours.", "These runs were for 6 cuts of its faces together."]}}